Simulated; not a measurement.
{"what": "The passage of one Na atom through graphene with a divacancy whose 4 rim atoms are replaced by N.", "series": ["Metals through graphene with a divacancy whose 4 rim atoms are replaced by N (the metal changes)", "Na through openings in graphene (the opening changes)"], "method": "Plane-wave PAW DFT in our DFT code, with a smooth cutoff about 510 eV, Gaussian smearing of 0.05 eV, a dipole correction and a search for lower electronic states at each minimum and top. Structures, and every value that names no other method, are from r²SCAN+rVV10 on a shifted 2×2 k-mesh, at its own lattice constant. The values of HSE06+rVV10, rev-vdW-DF2, RPBE are single points at those structures, and not their own minima or saddles. HSE06's rVV10 has our DFT code's own fitted damping. RPBE has no dispersion. Each value under energies includes the change that r²SCAN+rVV10 gave on a shifted 4×4 k-mesh. The periodic cell is neutral, with one guest, and the sheet free-standing, with no substrate, metal film or field. Energies are static, with no zero-point or thermal terms, and with collinear spin and no spin–orbit coupling.", "search": "The learned potential PET-MAD-S 1.6 proposed the structures: it dropped the atom on up to ten spots of each face (or of one, where they're alike) and put it at 16 random places in the sheet, all within 2.5 Å of the defect's middle, and relaxed 3 ways through, of which 1 had its minima relaxed in DFT. The minima and tops given here were then relaxed in r²SCAN+rVV10, with every atom free and the cell fixed, the tops by a climbing elastic band. The atom was also dropped into the widest channel in r²SCAN+rVV10 itself. The path is the lowest over all those hops, which may be joined through copies by symmetry. Hops that looked far lower than the highest weren't climbed. No path was tried on which the atom stays behind in place of one of the sheet's, so a lower route may exist.", "lab_check": "The barriers are unchecked, as we found no measured one for a metal's passage through a known opening. Against related measurements, mostly on supported sheets or bulk crystals, r²SCAN+rVV10 missed two of our marks. Taking a top under the free atom's energy plus 0.3 eV as passable, it gave 4 of 5 reported outcomes (3 of them inferred with DFT's help), but not the only one that was blocked, Au at bilayer silica. For K on graphene it gave a binding 46% (0.46 eV) stronger, and a height just over 7% lower, than those on graphite, against marks of 25% and 7%. It met our marks on 6 bond lengths in graphene's holes (1.2% off on average; 4 are EXAFS fits of N-doped carbon powders) and on adatoms' sites and magnetism (5 of 6 right, but not Co's site).", "known_errors": "The search can miss a lower path or minimum. A second one, with other random starts and twice the effort, moved 5 of 58 random cases' barriers by over 0.1 eV: one down by 0.4 eV (53%), and four up by 8 to 14%. Another learned potential led DFT to a barrier over 0.1 eV lower in 2 of 27 (by 4 to 5%), and to such a deeper minimum in 1 of 28 (by 7% of its binding). Cells about twice as large moved 10 barriers by 0.05 eV on average (1.5% of their mean, but 45% of the smallest), and their binding energies by up to 7%, though the cases that depend most on the k-mesh weren't among them. In 4 cases VASP, on the same structures, differed by up to 0.02 eV in the barrier (at most 8%) and up to 0.13 eV in the binding energy (29% of that one).", "definitions": "A minimum counts if the guest has pulled none of the sheet's atoms from its place and lies within 3.3 Å of the defect's axis, or else only where no other was found. A landing is the lowest such one that an atom dropped from that side relaxed into, which can lie within the sheet, or at which the proposed paths stopped at over 0.5 Å from the middle on that side, if the way from there has the same top. A barrier is the path's top over that landing, so it leaves out the energy to get away again afterwards. The binding energy is the free atom's and the empty sheet's, less that of the deepest minimum that counts, which needn't lie on the path. A height is over the sheet's middle plane, as that lies about the atom. The solid metal is bcc Na.", "empty_sheet": {"cell": "C66N4", "unstrained_lattice_constant_A": 2.455, "faces_are_alike": true, "widest_straight_channel_radius_to_the_nuclei_A": 1.92, "buckling_A": 0.3, "cell_moment_muB": {"r²SCAN+rVV10": 0.0, "HSE06+rVV10": 0.0, "rev-vdW-DF2": 0.0, "RPBE": 0.0}, "work_function_of_the_upper_face_eV": 4.51, "about": "This is the lowest form that was found from starts near the plain cut. One whose atoms have hopped to other sites could be lower.", "largest_move_as_the_opening_relaxed_A": 0.17}, "free_atom_moment_muB": {"r²SCAN+rVV10": 1.0, "HSE06+rVV10": 1.0, "rev-vdW-DF2": 1.0, "RPBE": 1.0}, "outcome": "In r²SCAN+rVV10 the opening holds the atom 2.7 eV more tightly than the perfect sheet does, so getting away costs more than passing.", "energies": {"barrier_from_above_eV": {"r²SCAN+rVV10": 1.01, "HSE06+rVV10": 0.99, "rev-vdW-DF2": 1.01, "RPBE": 1.12}, "binding_energy_eV": {"r²SCAN+rVV10": 3.61, "HSE06+rVV10": 3.49, "rev-vdW-DF2": 3.29, "RPBE": 2.88}, "top_over_the_free_atom_eV": {"r²SCAN+rVV10": -2.6, "HSE06+rVV10": -2.5, "rev-vdW-DF2": -2.28, "RPBE": -1.77}, "deepest_minimum_over_the_solid_metal_eV": {"r²SCAN+rVV10": -2.47}, "top_over_the_solid_metal_eV": {"r²SCAN+rVV10": -1.46}, "deepest_minimum_over_an_adatom_on_the_perfect_sheet_eV": {"r²SCAN+rVV10": -2.68, "HSE06+rVV10": -2.69, "rev-vdW-DF2": -2.58, "RPBE": -2.44}, "top_over_an_adatom_on_the_perfect_sheet_eV": {"r²SCAN+rVV10": -1.67, "HSE06+rVV10": -1.7, "rev-vdW-DF2": -1.57, "RPBE": -1.33}}, "agreement": {"barrier_from_above": "The 4 functionals span 0.13 eV (13% of r²SCAN+rVV10's value), and agree on the sign.", "binding_energy": "The 4 functionals span 0.73 eV (20% of r²SCAN+rVV10's value), and agree on the sign.", "top_over_the_free_atom": "The 4 functionals span 0.83 eV (32% of r²SCAN+rVV10's value), and agree on the sign."}, "rates": {"about": "log₁₀ of the passages a second of an atom at the upper landing, by Arrhenius's law with an assumed, and not calculated, attempt frequency of 10¹³ per second. It leaves out getting away on the far side, and the atom's leaving by easier ways.", "at_100_C": {"r²SCAN+rVV10": -0.6, "HSE06+rVV10": -0.4, "rev-vdW-DF2": -0.6, "RPBE": -2.1, "spread_in_decades": 1.8}, "at_400_C": {"r²SCAN+rVV10": 5.4, "HSE06+rVV10": 5.6, "rev-vdW-DF2": 5.4, "RPBE": 4.6, "spread_in_decades": 1.0}}, "landing_from_above": {"height_A": 1.26, "nearest_neighbours_A": {"N": [2.27, 2.27, 2.27, 2.27]}, "guest_hirshfeld_moment_muB": 0.01, "guest_bader_charge_e": 0.88, "largest_move_of_a_sheet_atom_A": 0.4, "cell_moment_muB": {"r²SCAN+rVV10": 0.99, "HSE06+rVV10": 1.0, "rev-vdW-DF2": 0.51, "RPBE": 0.75}, "about_the_moments": "On the finer k-mesh r²SCAN+rVV10 gives the cell 0.64 μB, so these moments, and the splitting of any levels, come partly from the coarser one.", "work_function_of_the_upper_face_eV": 3.67}, "top_of_the_path": {"height_A": 0.0, "nearest_neighbours_A": {"N": [2.04, 2.04, 2.04, 2.04]}, "guest_hirshfeld_moment_muB": 0.01, "guest_bader_charge_e": 0.84, "largest_move_of_a_sheet_atom_A": 0.28, "cell_moment_muB": {"r²SCAN+rVV10": 0.99, "HSE06+rVV10": 1.0, "rev-vdW-DF2": 0.53, "RPBE": 0.75}, "about_the_moments": "On the finer k-mesh r²SCAN+rVV10 gives the cell 0.6 μB, so these moments, and the splitting of any levels, come partly from the coarser one.", "work_function_of_the_upper_face_eV": 4.08, "energy_of_bending_the_sheet_alone_eV": 0.5}, "path": {"about": "From above to below, in r²SCAN+rVV10, without the finer mesh. Energies count from the landing from above, and the images' include the smearing's entropy.", "steps": [{"minimum_eV": 0.0, "height_A": 1.26, "nearest_neighbours_A": {"N": [2.27, 2.27, 2.27, 2.27]}}, {"hop": "climbed", "top_eV": 1.02, "images_height_A": [1.26, 1.17, 0.0, -1.17, -1.26], "images_eV": [0.0, 0.09, 1.02, 0.09, 0.0], "images_cell_moment_muB": [1.0, 1.0, 1.0, 1.0, 1.0]}, {"minimum_eV": 0.0, "height_A": -1.26, "nearest_neighbours_A": {"N": [2.27, 2.27, 2.27, 2.27]}}], "crosses_this_far_from_the_axis_A": 0.0}, "structures": {"about": "Cartesian positions in Å, from r²SCAN+rVV10, of the guest and of 24 of the sheet's atoms about its way.", "cell": [[14.728, 0.0, 0.0], [-7.364, 12.755, 0.0], [0.0, 0.0, 14.0]], "empty": ["C -1.75 2.47 -0.07", "N -0.57 1.83 -0.15", "C -1.82 3.90 -0.04", "C 1.82 -3.90 0.04", "N 0.57 -1.83 0.15", "C 1.75 -2.47 0.06", "N 1.87 0.43 -0.15", "C 3.02 -0.27 -0.07", "C 0.58 2.49 -0.12", "C 1.87 1.75 -0.12", "C 0.62 3.91 -0.06", "C 2.99 -1.72 0.00", "C 4.29 0.38 -0.04", "C 3.08 2.50 -0.06", "C -4.29 -0.38 0.04", "C -4.30 -1.79 0.05", "C -3.08 -2.50 0.06", "C -3.02 0.27 0.06", "N -1.87 -0.43 0.15", "C -2.99 1.72 0.00", "C -0.62 -3.91 0.06", "C 0.60 -4.62 0.04", "C -1.87 -1.75 0.12", "C -0.58 -2.49 0.12"], "landing_from_above": ["Na -0.01 -0.02 1.39", "C -1.75 2.48 0.15", "N -0.56 1.86 0.25", "C -1.82 3.90 0.05", "C 1.82 -3.90 0.02", "N 0.55 -1.86 0.18", "C 1.75 -2.48 0.11", "N 1.89 0.45 0.25", "C 3.02 -0.27 0.15", "C 0.60 2.52 0.13", "C 1.88 1.78 0.13", "C 0.63 3.93 0.00", "C 2.99 -1.72 0.14", "C 4.29 0.38 0.05", "C 3.08 2.51 0.00", "C -4.29 -0.38 0.01", "C -4.31 -1.79 -0.04", "C -3.08 -2.51 -0.05", "C -3.02 0.27 0.11", "N -1.88 -0.45 0.18", "C -2.99 1.72 0.13", "C -0.63 -3.93 -0.05", "C 0.60 -4.63 -0.04", "C -1.88 -1.78 0.06", "C -0.60 -2.52 0.06"], "top_of_the_path": ["Na 0.00 0.00 0.00", "C -1.77 2.50 -0.19", "N -0.59 1.91 -0.42", "C -1.82 3.92 -0.14", "C 1.83 -3.92 0.15", "N 0.59 -1.91 0.42", "C 1.77 -2.50 0.19", "N 1.95 0.44 -0.42", "C 3.05 -0.28 -0.19", "C 0.60 2.53 -0.40", "C 1.89 1.78 -0.40", "C 0.63 3.94 -0.26", "C 2.99 -1.73 0.00", "C 4.31 0.38 -0.14", "C 3.09 2.52 -0.26", "C -4.31 -0.38 0.15", "C -4.31 -1.79 0.18", "C -3.09 -2.52 0.26", "C -3.05 0.28 0.19", "N -1.95 -0.44 0.42", "C -2.99 1.73 0.00", "C -0.63 -3.94 0.26", "C 0.60 -4.63 0.18", "C -1.89 -1.79 0.40", "C -0.60 -2.53 0.40"]}, "run_times": ["relaxation with r²SCAN+rVV10 in our DFT code (2 atoms): 4 s on 8 vCPUs (AMD EPYC).", "starting structures, relaxed by the learned potential PET-MAD-S 1.6 (70 atoms): 80 s on 4 vCPUs (AMD EPYC).", "r²SCAN+rVV10 relaxations in our DFT code, with searches for lower electronic states, 7 runs (70 to 71 atoms): 123 to 230 s each on 16 vCPUs (AMD EPYC).", "a search for resting places and paths, by the learned potential PET-MAD-S 1.6 (71 atoms): 156 s on 8 vCPUs (Intel Xeon).", "r²SCAN+rVV10 climbing elastic band in our DFT code, with a search for lower electronic states at its top (71 atoms): 570 s on 16 vCPUs (AMD EPYC).", "single points in our DFT code, with searches for lower electronic states, by r²SCAN+rVV10, rev-vdW-DF2, RPBE, 4 runs (1 to 71 atoms): 56 to 558 s each on 16 vCPUs (AMD EPYC).", "HSE06+rVV10 single point in our DFT code, started from r²SCAN+rVV10's, with searches for lower electronic states, 4 runs (1 to 71 atoms): 15 to 43 s each on one H200.", "single points in our DFT code, with searches for lower electronic states, by r²SCAN+rVV10 (70 atoms): 221 s on 16 vCPUs (Intel Xeon).", "r²SCAN+rVV10 relaxation of the solid metal in our DFT code (1 atoms): 18 s on 8 vCPUs (AMD EPYC)."]}